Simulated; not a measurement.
{"material": "amorphous SiO₂/largely crystalline HfO₂ with an oxide layer of 50% C and 50% Ta", "family": "dipole layers between amorphous silica and largely crystalline hafnia", "design": {"dopant": "Ta", "codopant": "C", "share": 50}, "added_cations_1e14_per_cm2": {"C": 3.63, "Ta": 3.63}, "method": "Learned potentials made this structure. NEP89 quenched the two films, and PET-MAD relaxed them, and then, with every mass set to 25 u, melted the middle of the stack at 5000 K, held it at 3200 K for 4.5 ps, cooled it to 1400 K in 9 ps and then to 100 K, and relaxed it. r²SCAN at 500 eV (PAW, Γ point, dipole correction) then relaxed it for up to 12 steps, towards 0.12 eV/Å. Atoms tagged 0 stayed where the potentials put them, and those tagged 2 moved as one body. The undoped stacks' and crystalline oxides' values were calculated beforehand in the DFT code, with the same PAW files. A threshold shift is the vacuum step of a blank, which is the same stack with a layer of HfO₂, less this stack's. In trials with C alone, no chain of bonds joined the silica to the hafnia in 12 of 16 cells. The shift of such a cell is that of two separate faces with the oxide between them, and not of a bonded gate stack. About half of the carbon was free CO₂.", "check_against_measurements": "This method missed its check: for six elements, differences between mean shifts were 0.32 V off, where 0.25 was allowed and predicting no change gives 0.44. That supports a large change's direction, and not its size. The other quantities are unchecked.", "limits": "There is no silicon channel, gate metal or fixed charge, and the layer was put at the interface by hand. The potentials have no explicit long-range electrostatics. PET-MAD's energies favour large dipoles more than r²SCAN's do, so it probably exaggerates differences between layers. The slab's free faces can set its gap. The melt's height is fixed by an assumed volume for each oxide, which the added thickness mostly repeats.", "note": "This is one small glass. Its step scatters from glass to glass by 0.6 to 1.2 V, depending on the layer, so only the mean of many is a prediction. A state's shares are as the DFT code divides it among the atoms, and another division would give other shares.", "zero_of_the_shifts": "The blank only adds HfO₂ to HfO₂, which should shift nothing, yet its vacuum step lies 0.26 ± 0.05 V from that of the stack with no layer, for an unknown cause. So the zero of these shifts is unsure by about that much, and those from the blank were mostly more negative than the measured ones.", "threshold_shift_of_all_cells_V": {"mean": -0.28, "standard_error": 0.088, "cells": 122, "mean_from_the_stack_with_no_layer": -0.017}, "r2SCAN": {"vacuum_step_hafnia_less_silica_eV": -1.081, "slab_gap_eV": 4.045, "highest_filled_state_shares": {"O": 0.96, "Si": 0.0, "Hf": 0.02, "C": 0.0, "Ta": 0.02}, "lowest_empty_state_shares": {"O": 0.35, "Si": 0.0, "Hf": 0.11, "C": 0.0, "Ta": 0.54}, "threshold_shift_V": -0.863, "largest_force_left_eV_per_angstrom": 0.684, "dopants": {"C": {"effective_coordination_number": 2.55, "oxygen_bond_angstrom": 1.245, "share_of_its_oxygens_on_Si": 0.27, "share_of_its_oxygens_on_Hf": 0.36}, "Ta": {"effective_coordination_number": 4.76, "oxygen_bond_angstrom": 1.911, "share_of_its_oxygens_on_Si": 0.25, "share_of_its_oxygens_on_Hf": 0.7}}, "Si_O_Si_bridges": 44, "oxygens_on_one_Si": 8, "O_O_bonds": 0}, "structure_from_the_learned_potentials": {"cell_angstrom": [10.5, 10.5, 30.0], "elements": "O O O O O Si Si O Si Si Si Si O O O O O O Si O O O Si O Si Si O Si Si O O O O O O Si O O O O Si O O O O Si Si Si O O O Si Si Si O O O O O O O Si O O O Si O O Si Si O O Hf Hf O Hf Hf O Hf O O O O O Hf O O O O Hf O O Hf Hf Hf Hf Hf O Hf O O Hf Hf O O O O O O O O Hf O O Hf O Hf O O O O O Hf O O Hf O O O O O Hf O O O O Hf O Hf O O O Hf O C O O C C O O O O O Ta O O O O C Ta O O Ta O O O Ta O O", "tags": "11100010101011010011110001001100010111001110101101010011110111000111000021212112221112111112212111112221211122222222222121111112212221112112122211111111111111111111111111", "positions_angstrom": [[9.058, 10.121, 10.528], [1.609, 7.63, 10.084], [10.332, 7.476, 12.974], [3.056, 2.138, 5.302], [9.836, 2.84, 7.595], [6.588, 8.017, 8.552], [9.595, 6.188, 12.291], [6.633, 6.939, 7.348], [2.97, 8.199, 9.426], [5.746, 5.693, 6.86], [6.359, 2.612, 11.26], [9.728, 3.36, 6.041], [10.185, 8.293, 8.792], [3.884, 2.9, 15.53], [7.892, 8.933, 8.397], [2.034, 0.677, 11.596], [4.562, 0.267, 6.47], [6.863, 2.815, 7.535], [6.562, 5.41, 12.92], [1.582, 3.373, 11.583], [5.597, 1.398, 12.03], [6.473, 7.494, 10.079], [1.737, 2.535, 6.136], [1.404, 1.349, 7.212], [3.181, 6.99, 6.715], [0.261, 6.944, 9.498], [0.522, 5.616, 8.544], [4.098, 9.515, 7.336], [8.726, 0.842, 11.571], [5.85, 9.164, 12.161], [2.936, 9.624, 8.488], [5.341, 8.984, 8.225], [10.031, 4.957, 6.166], [10.116, 1.516, 12.075], [1.696, 6.51, 6.314], [0.967, 1.895, 11.248], [4.022, 8.166, 10.658], [2.103, 7.756, 14.446], [3.284, 7.019, 8.35], [5.412, 4.876, 8.221], [2.732, 4.056, 15.439], [0.625, 1.767, 9.676], [7.849, 2.053, 10.896], [1.871, 3.975, 6.905], [6.407, 3.971, 12.169], [6.883, 3.196, 5.94], [1.455, 7.616, 12.988], [1.482, 4.653, 12.621], [3.531, 8.483, 6.214], [1.378, 3.502, 16.113], [0.426, 2.668, 5.18], [5.463, 7.83, 11.32], [5.512, 3.273, 8.335], [0.095, 1.511, 8.168], [9.785, 6.398, 10.677], [8.05, 6.014, 12.698], [1.994, 6.201, 12.291], [10.375, 4.847, 12.802], [6.562, 4.777, 5.811], [5.525, 0.201, 14.314], [7.818, 0.263, 12.793], [9.2, 9.565, 8.999], [9.449, 0.382, 8.07], [4.343, 6.039, 6.135], [8.344, 2.953, 5.333], [6.187, 0.099, 12.838], [5.551, 2.883, 9.889], [5.528, 6.524, 12.306], [0.892, 5.282, 7.006], [4.426, 1.811, 6.093], [4.299, 2.592, 7.516], [5.72, 2.302, 5.245], [7.432, 1.667, 24.39], [0.292, 2.514, 20.713], [2.179, 0.524, 24.809], [0.517, 7.967, 20.612], [3.932, 1.674, 24.389], [7.518, 6.249, 19.13], [9.049, 10.457, 19.489], [2.176, 5.777, 24.817], [0.429, 2.927, 22.811], [9.179, 8.217, 24.758], [7.307, 9.228, 19.339], [9.181, 9.211, 21.154], [3.736, 2.458, 20.679], [5.684, 0.523, 24.812], [6.916, 8.066, 15.323], [5.735, 6.756, 20.865], [0.876, 3.753, 19.036], [7.362, 2.613, 20.74], [9.081, 1.37, 21.133], [0.427, 5.452, 23.002], [3.927, 6.927, 24.387], [2.44, 10.144, 18.648], [9.18, 9.585, 23.28], [5.664, 5.234, 19.417], [7.543, 7.73, 20.701], [5.832, 4.103, 21.146], [9.297, 5.285, 19.246], [9.449, 1.742, 16.291], [9.177, 5.775, 24.82], [0.428, 1.67, 24.39], [5.681, 9.588, 23.284], [5.597, 9.342, 21.226], [5.679, 5.779, 24.816], [2.341, 9.231, 20.837], [10.101, 10.191, 15.524], [2.141, 3.984, 21.219], [7.432, 0.202, 22.992], [5.679, 2.966, 24.764], [9.18, 2.962, 24.772], [2.178, 9.591, 23.28], [2.176, 8.218, 24.753], [0.428, 8.178, 22.8], [7.43, 6.924, 24.389], [0.428, 0.205, 22.994], [9.179, 4.334, 23.297], [7.439, 2.925, 22.811], [5.675, 8.22, 24.759], [4.077, 1.013, 19.203], [3.93, 8.179, 22.801], [9.261, 4.01, 17.579], [2.293, 5.257, 19.644], [2.224, 6.727, 21.033], [9.299, 6.756, 20.836], [7.759, 2.481, 17.462], [4.399, 9.116, 19.056], [7.434, 8.174, 22.802], [3.928, 5.452, 23.004], [5.631, 1.461, 21.053], [3.933, 0.205, 22.996], [5.679, 4.34, 23.294], [2.181, 2.965, 24.764], [1.956, 1.464, 20.562], [9.157, 4.029, 20.89], [0.56, 6.342, 19.167], [0.427, 6.926, 24.386], [9.684, 1.874, 18.911], [3.955, 7.862, 20.655], [9.178, 0.519, 24.81], [8.752, 10.402, 17.333], [7.431, 5.451, 23.003], [2.176, 4.338, 23.293], [3.931, 2.927, 22.807], [5.809, 7.975, 15.59], [3.033, 5.459, 16.203], [3.933, 6.385, 19.144], [2.172, 10.311, 12.623], [6.425, 4.755, 15.783], [3.605, 0.112, 16.738], [0.36, 9.529, 19.238], [3.926, 3.888, 19.296], [7.07, 3.669, 18.969], [6.2, 5.29, 14.534], [0.371, 2.679, 17.444], [5.937, 5.33, 16.764], [1.786, 9.083, 12.25], [4.667, 7.928, 15.856], [7.208, 1.178, 19.156], [9.481, 0.29, 16.343], [5.662, 10.475, 19.69], [1.438, 1.207, 17.749], [2.211, 8.43, 17.607], [2.013, 7.142, 16.244], [2.639, 0.116, 13.689], [7.109, 3.677, 15.814], [0.394, 6.552, 16.372], [4.644, 1.151, 15.739], [2.391, 4.24, 13.876], [6.093, 1.455, 16.808]]}, "structure_after_r2SCAN": {"cell_angstrom": [10.5, 10.5, 30.0], "elements": "O O O O O Si Si O Si Si Si Si O O O O O O Si O O O Si O Si Si O Si Si O O O O O O Si O O O O Si O O O O Si Si Si O O O Si Si Si O O O O O O O Si O O O Si O O Si Si O O Hf Hf O Hf Hf O Hf O O O O O Hf O O O O Hf O O Hf Hf Hf Hf Hf O Hf O O Hf Hf O O O O O O O O Hf O O Hf O Hf O O O O O Hf O O Hf O O O O O Hf O O O O Hf O Hf O O O Hf O C O O C C O O O O O Ta O O O O C Ta O O Ta O O O Ta O O", "tags": "11100010101011010011110001001100010111001110101101010011110111000111000021212112221112111112212111112221211122222222222121111112212221112112122211111111111111111111111111", "positions_angstrom": [[9.159, 10.044, 10.509], [1.559, 7.7, 10.048], [10.334, 7.498, 12.86], [3.056, 2.138, 5.302], [9.836, 2.84, 7.595], [6.588, 8.017, 8.552], [9.568, 6.21, 12.217], [6.633, 6.939, 7.348], [2.952, 8.2, 9.414], [5.746, 5.693, 6.86], [6.409, 2.515, 11.197], [9.728, 3.36, 6.041], [10.19, 8.271, 8.656], [3.581, 2.502, 15.214], [7.892, 8.933, 8.397], [2.105, 0.742, 11.667], [4.562, 0.267, 6.47], [6.863, 2.815, 7.535], [6.564, 5.332, 12.794], [1.576, 3.368, 11.509], [5.659, 1.309, 11.99], [6.434, 7.34, 9.995], [1.737, 2.535, 6.136], [1.404, 1.349, 7.212], [3.181, 6.99, 6.715], [0.237, 6.963, 9.452], [0.522, 5.616, 8.544], [4.098, 9.515, 7.336], [8.781, 0.763, 11.536], [6.017, 9.093, 11.881], [2.936, 9.624, 8.488], [5.341, 8.984, 8.225], [10.031, 4.957, 6.166], [10.148, 1.472, 12.061], [1.696, 6.51, 6.314], [0.979, 1.884, 11.234], [3.992, 8.122, 10.656], [2.184, 7.563, 14.3], [3.284, 7.019, 8.35], [5.412, 4.876, 8.221], [2.449, 3.654, 15.187], [0.652, 1.717, 9.669], [7.888, 1.935, 10.813], [1.871, 3.975, 6.905], [6.495, 3.907, 12.028], [6.883, 3.196, 5.94], [1.455, 7.589, 12.876], [1.469, 4.687, 12.485], [3.531, 8.483, 6.214], [1.017, 2.947, 15.33], [0.426, 2.668, 5.18], [5.459, 7.732, 11.233], [5.512, 3.273, 8.335], [0.095, 1.511, 8.168], [9.718, 6.444, 10.6], [8.028, 6.013, 12.639], [1.952, 6.213, 12.073], [10.364, 4.863, 12.685], [6.562, 4.777, 5.811], [5.5, -0.196, 14.096], [7.878, 0.181, 12.753], [9.228, 9.54, 8.958], [9.449, 0.382, 8.07], [4.343, 6.039, 6.135], [8.344, 2.953, 5.333], [6.256, -0.044, 12.706], [5.554, 2.806, 9.861], [5.5, 6.444, 12.231], [0.892, 5.282, 7.006], [4.426, 1.811, 6.093], [4.299, 2.592, 7.516], [5.72, 2.302, 5.245], [7.249, 0.989, 23.741], [0.125, 1.909, 20.053], [1.996, -0.155, 24.16], [0.327, 7.352, 19.932], [3.748, 0.996, 23.741], [7.342, 5.674, 18.49], [8.813, 9.865, 18.866], [1.993, 5.099, 24.168], [0.245, 2.249, 22.162], [8.996, 7.538, 24.11], [7.091, 8.629, 18.686], [8.95, 8.577, 20.501], [3.605, 1.923, 20.044], [5.5, -0.155, 24.164], [6.706, 7.705, 15.509], [5.554, 6.108, 20.233], [0.68, 3.146, 18.364], [7.19, 1.987, 20.124], [8.929, 0.736, 20.476], [0.243, 4.774, 22.354], [3.743, 6.249, 23.738], [2.208, 9.732, 18.23], [8.996, 8.906, 22.632], [5.486, 4.626, 18.748], [7.343, 7.113, 20.049], [5.568, 3.398, 20.488], [9.079, 4.666, 18.626], [9.241, 1.236, 15.526], [8.993, 5.097, 24.171], [0.245, 0.992, 23.741], [5.497, 8.91, 22.636], [5.453, 8.655, 20.596], [5.495, 5.101, 24.168], [2.116, 8.625, 20.293], [9.85, 9.575, 15.076], [1.967, 3.356, 20.523], [7.248, -0.476, 22.343], [5.495, 2.287, 24.116], [8.997, 2.284, 24.124], [1.995, 8.912, 22.632], [1.992, 7.54, 24.104], [0.245, 7.5, 22.151], [7.246, 6.246, 23.74], [0.245, -0.473, 22.346], [8.995, 3.656, 22.649], [7.255, 2.246, 22.162], [5.492, 7.541, 24.11], [3.925, 0.482, 18.637], [3.746, 7.501, 22.152], [9.055, 3.445, 16.93], [2.122, 4.653, 18.874], [2.007, 6.107, 20.301], [9.125, 6.135, 20.19], [7.554, 1.822, 16.883], [4.152, 8.581, 18.504], [7.25, 7.496, 22.154], [3.745, 4.773, 22.355], [5.465, 0.792, 20.496], [3.749, -0.473, 22.348], [5.496, 3.661, 22.646], [1.998, 2.286, 24.116], [1.775, 0.829, 19.83], [8.995, 3.393, 20.284], [0.339, 5.738, 18.441], [0.244, 6.248, 23.738], [9.427, 1.295, 18.222], [3.759, 7.231, 20.015], [8.994, -0.16, 24.162], [8.273, 10.114, 16.634], [7.248, 4.773, 22.354], [1.993, 3.659, 22.645], [3.748, 2.249, 22.159], [5.577, 7.47, 15.65], [2.476, 4.844, 16.331], [3.789, 5.803, 18.522], [2.241, 10.305, 12.602], [6.243, 4.295, 15.448], [3.381, -0.47, 16.322], [0.122, 9.052, 18.666], [3.764, 3.288, 18.613], [6.989, 3.086, 18.4], [6.128, 5.105, 14.366], [0.114, 2.132, 16.767], [5.667, 4.689, 16.486], [1.767, 9.135, 12.239], [4.443, 7.257, 15.797], [6.993, 0.582, 18.588], [9.173, -0.169, 15.702], [5.472, 9.877, 19.127], [1.217, 0.688, 17.115], [1.902, 7.864, 17.378], [1.741, 6.689, 15.966], [2.824, 0.039, 13.647], [6.896, 3.226, 15.318], [0.061, 6.362, 15.656], [4.281, 0.692, 15.315], [2.432, 4.39, 13.741], [5.696, 1.119, 16.408]]}, "run_times": ["melt and quench of 2 cells with the learned potential PET-MAD, 64 runs (170 atoms): 2,721 to 7,234 s each on 4 vCPUs (AMD EPYC, Intel Xeon).", "r²SCAN relaxation, 125 runs (170 atoms): 143 to 1,451 s each on 16 vCPUs (AMD EPYC, Intel Xeon).", "HSE06 single point, 4 runs (170 atoms): 526 to 774 s each on 16 vCPUs (AMD EPYC, Intel Xeon)."]}